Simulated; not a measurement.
{"formula": "MgVF6", "space_group": "P-1", "property": "band gap", "method": {"name": "HSE06, without phonons or spin–orbit coupling", "program": "dft", "known_error": "In our tests on 44 magnetic insulators of 3d metals, HSE06 missed the measured gap, mostly an edge of absorption, by 0.7 eV on average, and was usually too wide."}, "notes": ["The least direct gap is taken within one spin.", "HSE06's band edges were sought on its k-mesh, at points where the ground state's bands lie at or near their edges, and where its own levels pointed to a narrower gap. So a place that symmetry doesn't fix is usually taken from those bands, and is only rough.", "Excitations within a partly filled d shell can absorb light far below this gap.", "Coordinates of k are in the reciprocal axes of the conventional cell.", "The remaining notes are on the crystal's structure and ground state.", "r²SCAN+U can choose the wrong magnetic order, or give one to a crystal that really has none.", "A U can give moments to a compound with one d electron that really has none, as it does the metal SrVO₃, and VO₂, whose ions really pair.", "With a U, an order of the d orbitals can distort a crystal far more than it really does."], "caution": "The crystal's structure or ground state is in some doubt; see the notes after the results.", "values": {"band_gap_eV": 3.31, "gap_type": "indirect", "valence_top_at": "near k = (0.28, 0.33, 0.63)", "conduction_bottom_at": "Γ", "least_direct_gap_eV": 3.34, "least_direct_gap_at": "zone-boundary point k = (0.5, 0.5, 0.5)", "sizes_of_the_largest_moments_within_atomic_spheres_μB": {"V": 0.78}}, "structure": {"cell": {"a": 5.068, "b": 5.091, "c": 5.312, "alpha": 62.1, "beta": 61.61, "gamma": 60.46}, "sites": [["Mg", "1a", 0, 0, 0], ["V", "1h", 0.5, 0.5, 0.5], ["F", "2i", 0.1528, 0.7409, 0.7437], ["F", "2i", 0.2662, 0.6446, 0.2533], ["F", "2i", 0.3612, 0.1617, 0.7358]], "relaxed_in": "r²SCAN+U (U = 1 eV on V)", "starting_structure": "a calculated one from the Materials Project"}, "ground_state": {"method": "r²SCAN+U", "program": "dft", "energy_above_hull_meV_per_atom": 0, "band_gap_eV": 1.38, "magnetic_order": "ferromagnetic", "kind_of_order_is_decided_in_this_method": false}, "notes_on_the_results": {"notes": ["Both edges belong to the majority spin.", "The remaining notes are on the crystal's structure and ground state.", "The crystal's relaxation began in space group R-3 with 8 atoms in the primitive cell, and didn't keep that symmetry.", "The magnetic order is undecided, since the lowest states are too close to rank with confidence.", "The gap depends on the order: in r²SCAN+U and on the same k-points, another state, with opposed spins and no net moment, has a gap that is 0.06 eV wider."]}, "run_times": {"this_property": ["HSE06 single point with band energies (8 atoms, 4×4×4 k-mesh, bands at 3 k-points, spin-polarised): 33 s on 16 vCPUs (AMD EPYC)."]}}